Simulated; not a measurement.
{"pair": "Mo–Re", "atomic_numbers": [42, 75], "series": ["Short-range repulsion between Mo and another atom", "Short-range repulsion between Re and another atom"], "about": "The energy of two neutral atoms as they're pushed together, over that of the separate atoms in the same method. It sets how an ion scatters and slows in plasma etching, sputtering and implantation. Each value is that of the lowest electronic state found with the nuclei at rest. A real collision can be too fast to stay in that state, and can eject electrons, and in a solid the neighbours change the last few eV.", "method": "All-electron calculations in PySCF, spin-unrestricted, with scalar relativity (spin-free X2C), Gaussian nuclei, density fitting and no spin–orbit coupling. The basis is Dyall's uncontracted all-electron triple-zeta one, to which we added even-tempered diffuse functions, and d and f functions in its gaps. It has no counterpoise correction. Of the functionals, r²SCAN is the main one, and only ωB97M-V has a term for dispersion.", "search": "At each distance r²SCAN searched the spins and the numbers of filled σ, π, δ and φ orbitals, in the like double-zeta basis, with real orbitals and the symmetry C2v. It moved one electron at a time, tried the neighbouring distances' configurations and orbitals, and tried opposite spins on the two atoms. The other methods ranked up to twelve of its configurations within 2 eV of its lowest, in that basis. Its own lowest few and each of theirs were then run in the triple-zeta basis, where each method gives its lowest. They all start from r²SCAN's orbitals, so they can miss a state that it puts higher or lacks, as where Hartree–Fock would part the two spins further, or slide into another of the same symmetry. No solution's stability was tested, so one may be a saddle point, and too high. For each free atom, up to eight within 2 eV were run in every method. A d-block atom was also run from every high-spin filling of its s and d orbitals, and of their hybrids. Under about 100 eV, Hartree–Fock then made a like search of its own for the pair, and gives the lower of its two results. MP2 and CCSD(T) weren't run on that search's states.", "correlated_methods": "CCSD(T) is unrestricted MP2 in the triple-zeta basis, plus the difference between CCSD(T) and MP2 in the double-zeta one, without its highest empty orbitals. For the pair it's the lowest over the configurations that are lowest in r²SCAN, ωB97M-V or MP2. A run with an amplitude over 0.6 has broken down, and isn't counted, for the pair or for an atom. CCSD(T) also needs the same Hartree–Fock determinant in both bases. So under 100 eV it isn't given where a jump in the difference between their MP2 correlation energies suggests otherwise, as at about 0.2% of points. MP2 and CCSD(T) correlate the outer 43 of the 117 electrons, and are given only at distances where a gap still lies between those and the rest. In MP2 tests of four heavy pairs that freeze shallow shells, that raised the repulsion by up to 4% at 20 to 110 eV, and by up to 16% at a few eV.", "formulas": "ZBL, Kr–C and Molière aren't calculations of this pair. They're the general screened Coulomb formulas that simulators of sputtering and implantation use, with the last two on Firsov's screening length, as in SDTrimSP's manual (Mutzke et al., report IPP 2019-02).", "numerical_checks": "A sample of 89 pairs was searched again, about twice as widely. Atoms with open d shells are the hardest to search, and there is one such atom in 39 of those pairs, and two in 14. Of the sample's 1845 distances, the second search was over 0.05 eV lower at 5 (at worst by 0.08 eV, for Mg–La at 2.2 Å, or 4% of its energy of 2.11 eV), and the first at 4 (at worst by 0.12 eV, for Br–Zr at 2 Å, or 7.1% of its energy of -1.67 eV). At 24 test geometries of 12 pairs, a much finer grid, exact integrals on the same density, and dropping fewer nearly dependent functions each moved r²SCAN's repulsion by at most 0.004 eV, and at most 0.7%.", "lab_check": "This sort of pair hasn't been checked against measurements, which we have only for pairs of noble gases. Pairs of noble gases missed our check against 26 curves of 14 pairs, which were fitted to the scattering of fast beams between 1954 and 1974, and mostly come from one review (Leonas, Sov. Phys. Usp. 15, 266 (1973)). At the middles of those curves, from 0.4 to 78 eV, r²SCAN's closest approach is off by a mean 5.4% (the mark was 5%, the signed mean is +3.7% and the worst 13%), CCSD(T)'s by 5.4% and the ZBL formula's by 9.7%. In its changes between pairs, of a mean 0.61 Å, r²SCAN is off by 21% (the mark was a third), with the right sign in 219 of the 222 over 0.1 Å.", "doubts": ["All the methods lack spin–orbit coupling, which is strong in Re. In rough tests of six pairs with W, Pt, Pb or Bi (smeared r²SCAN without spin, in the double-zeta basis), it raised the repulsion by 8 to 48% at 2 to 5 eV, and moved it by up to 5% near 35 eV, and by at most 0.6% over 200 eV. So the last few eV are probably too low, and the free atom's spin needn't be the real one's.", "Some of these results are doubtful; see the notes after them."], "free_atoms_in_r²SCAN": {"Mo": {"spin": 6, "highest_filled_level_eV": -4.82}, "Re": {"spin": 5, "highest_filled_level_eV": -4.91}}, "energies_eV": [{"distance_Å": 0.35, "r²SCAN": 10528.0, "LDA": 10503.9, "PBE0": 10522.5, "ωB97M-V": 10527.3, "Hartree–Fock": 10541.8, "ZBL": 11491.0, "Kr–C": 10288.7, "Molière": 11802.1}, {"distance_Å": 0.4, "r²SCAN": 7216.2, "LDA": 7195.9, "PBE0": 7211.5, "ωB97M-V": 7215.6, "Hartree–Fock": 7226.6, "MP2": 7220.2, "CCSD(T)": 7222.2, "ZBL": 7892.4, "Kr–C": 6995.4, "Molière": 8394.8}, {"distance_Å": 0.45, "r²SCAN": 5040.1, "LDA": 5023.4, "PBE0": 5036.2, "ωB97M-V": 5039.3, "Hartree–Fock": 5048.1, "MP2": 5042.0, "CCSD(T)": 5043.7, "ZBL": 5575.0, "Kr–C": 4886.3, "Molière": 6095.9}, {"distance_Å": 0.5, "r²SCAN": 3549.5, "LDA": 3536.2, "PBE0": 3546.3, "ωB97M-V": 3548.6, "Hartree–Fock": 3554.1, "MP2": 3547.4, "CCSD(T)": 3549.4, "ZBL": 4028.4, "Kr–C": 3490.0, "Molière": 4494.3}, {"distance_Å": 0.6, "r²SCAN": 1886.9, "LDA": 1877.4, "PBE0": 1885.3, "ωB97M-V": 1886.7, "Hartree–Fock": 1891.8, "MP2": 1883.7, "CCSD(T)": 1886.1, "ZBL": 2217.1, "Kr–C": 1877.1, "Molière": 2523.2}, {"distance_Å": 0.7, "r²SCAN": 1078.5, "LDA": 1071.0, "PBE0": 1077.6, "ωB97M-V": 1078.7, "Hartree–Fock": 1084.4, "MP2": 1075.8, "CCSD(T)": 1078.4, "ZBL": 1286.3, "Kr–C": 1064.7, "Molière": 1460.2}, {"distance_Å": 0.8, "r²SCAN": 632.2, "LDA": 625.9, "PBE0": 631.7, "ωB97M-V": 632.4, "Hartree–Fock": 638.6, "MP2": 629.6, "CCSD(T)": 632.1, "ZBL": 776.3, "Kr–C": 627.2, "Molière": 863.1}, {"distance_Å": 0.9, "r²SCAN": 372.1, "LDA": 366.8, "PBE0": 371.7, "ωB97M-V": 372.2, "Hartree–Fock": 378.4, "MP2": 369.5, "CCSD(T)": 371.9, "ZBL": 483.4, "Kr–C": 379.8, "Molière": 518.4}, {"distance_Å": 1.0, "r²SCAN": 220.3, "LDA": 215.9, "PBE0": 220.1, "ωB97M-V": 220.5, "Hartree–Fock": 226.5, "MP2": 217.8, "CCSD(T)": 220.3, "ZBL": 309.1, "Kr–C": 234.6, "Molière": 315.3}, {"distance_Å": 1.1, "r²SCAN": 130.9, "LDA": 127.0, "PBE0": 130.8, "ωB97M-V": 131.0, "Hartree–Fock": 137.1, "MP2": 128.3, "CCSD(T)": 130.9, "ZBL": 202.3, "Kr–C": 147.1, "Molière": 193.7}, {"distance_Å": 1.2, "r²SCAN": 77.06, "LDA": 73.27, "PBE0": 76.95, "ωB97M-V": 77.17, "Hartree–Fock": 83.67, "MP2": 74.08, "CCSD(T)": 76.9, "ZBL": 135.2, "Kr–C": 93.27, "Molière": 120.0}, {"distance_Å": 1.3, "r²SCAN": 44.06, "LDA": 40.39, "PBE0": 44.06, "ωB97M-V": 44.31, "Hartree–Fock": 51.34, "MP2": 40.62, "CCSD(T)": 43.84, "ZBL": 92.02, "Kr–C": 59.68, "Molière": 74.85}, {"distance_Å": 1.4, "r²SCAN": 23.89, "LDA": 20.27, "PBE0": 24.02, "ωB97M-V": 24.32, "Hartree–Fock": 31.8, "MP2": 19.71, "CCSD(T)": 23.56, "ZBL": 63.73, "Kr–C": 38.46, "Molière": 46.97}, {"distance_Å": 1.5, "r²SCAN": 11.75, "LDA": 8.154, "PBE0": 12.02, "ωB97M-V": 12.4, "Hartree–Fock": 20.25, "MP2": 6.674, "CCSD(T)": 11.31, "ZBL": 44.83, "Kr–C": 24.93, "Molière": 29.62}, {"distance_Å": 1.6, "r²SCAN": 4.639, "LDA": 1.074, "PBE0": 5.081, "ωB97M-V": 5.555, "Hartree–Fock": 13.22, "MP2": -1.584, "CCSD(T)": 4.078, "ZBL": 31.98, "Kr–C": 16.24, "Molière": 18.77}, {"distance_Å": 1.8, "r²SCAN": -1.355, "LDA": -4.841, "PBE0": -0.697, "ωB97M-V": 0.007, "Hartree–Fock": 6.222, "MP2": -7.684, "CCSD(T)": -1.643, "ZBL": 16.86, "Kr–C": 6.977, "Molière": 7.618}, {"distance_Å": 2.0, "r²SCAN": -2.657, "LDA": -5.676, "PBE0": -2.133, "ωB97M-V": -1.48, "Hartree–Fock": 3.23, "MP2": -3.526, "CCSD(T)": -2.641, "ZBL": 9.244, "Kr–C": 3.036, "Molière": 3.131}], "closest_approach": {"about": "The turning point of a head-on collision with that energy in the centre-of-mass frame, by interpolating each method's energies.", "values": [{"energy_eV": 1, "distance_Å": {"r²SCAN": 1.687, "LDA": 1.602, "PBE0": 1.709, "ωB97M-V": 1.738, "MP2": 1.56, "CCSD(T)": 1.672, "ZBL": 2.818, "Kr–C": 2.271, "Molière": 2.26}, "formulas'_errors_in_%_of_r²SCAN's_distance": {"ZBL": 67.0, "Kr–C": 34.6, "Molière": 34.0}, "of_the_methods_but_Hartree–Fock": {"spread_in_%_of_r²SCAN's_distance": 10.5, "against_ZBL": "all stop the atoms closer together"}}, {"energy_eV": 3, "distance_Å": {"r²SCAN": 1.635, "LDA": 1.566, "PBE0": 1.647, "ωB97M-V": 1.663, "MP2": 1.537, "CCSD(T)": 1.623, "ZBL": 2.401, "Kr–C": 2.003, "Molière": 2.01}, "formulas'_errors_in_%_of_r²SCAN's_distance": {"ZBL": 46.9, "Kr–C": 22.5, "Molière": 22.9}, "of_the_methods_but_Hartree–Fock": {"spread_in_%_of_r²SCAN's_distance": 7.7, "against_ZBL": "all stop the atoms closer together"}}, {"energy_eV": 10, "distance_Å": {"r²SCAN": 1.52, "LDA": 1.481, "PBE0": 1.524, "ωB97M-V": 1.529, "Hartree–Fock": 1.671, "MP2": 1.47, "CCSD(T)": 1.514, "ZBL": 1.973, "Kr–C": 1.714, "Molière": 1.739}, "formulas'_errors_in_%_of_r²SCAN's_distance": {"ZBL": 29.8, "Kr–C": 12.8, "Molière": 14.4}, "of_the_methods_but_Hartree–Fock": {"spread_in_%_of_r²SCAN's_distance": 3.9, "against_ZBL": "all stop the atoms closer together"}}, {"energy_eV": 30, "distance_Å": {"r²SCAN": 1.364, "LDA": 1.345, "PBE0": 1.365, "ωB97M-V": 1.366, "Hartree–Fock": 1.413, "MP2": 1.345, "CCSD(T)": 1.363, "ZBL": 1.619, "Kr–C": 1.457, "Molière": 1.497}, "formulas'_errors_in_%_of_r²SCAN's_distance": {"ZBL": 18.7, "Kr–C": 6.8, "Molière": 9.8}, "of_the_methods_but_Hartree–Fock": {"spread_in_%_of_r²SCAN's_distance": 1.5, "against_ZBL": "all stop the atoms closer together"}}, {"energy_eV": 100, "distance_Å": {"r²SCAN": 1.151, "LDA": 1.144, "PBE0": 1.151, "ωB97M-V": 1.151, "Hartree–Fock": 1.164, "MP2": 1.146, "CCSD(T)": 1.151, "ZBL": 1.278, "Kr–C": 1.185, "Molière": 1.238}, "formulas'_errors_in_%_of_r²SCAN's_distance": {"ZBL": 11.0, "Kr–C": 2.9, "Molière": 7.6}, "of_the_methods_but_Hartree–Fock": {"spread_in_%_of_r²SCAN's_distance": 0.6, "against_ZBL": "all stop the atoms closer together"}}, {"energy_eV": 300, "distance_Å": {"r²SCAN": 0.941, "LDA": 0.938, "PBE0": 0.941, "ωB97M-V": 0.941, "Hartree–Fock": 0.945, "MP2": 0.939, "CCSD(T)": 0.941, "ZBL": 1.007, "Kr–C": 0.948, "Molière": 1.01}, "formulas'_errors_in_%_of_r²SCAN's_distance": {"ZBL": 7.0, "Kr–C": 0.8, "Molière": 7.3}, "of_the_methods_but_Hartree–Fock": {"spread_in_%_of_r²SCAN's_distance": 0.3, "against_ZBL": "all stop the atoms closer together"}}, {"energy_eV": 1000, "distance_Å": {"r²SCAN": 0.714, "LDA": 0.713, "PBE0": 0.714, "ωB97M-V": 0.714, "Hartree–Fock": 0.715, "MP2": 0.713, "CCSD(T)": 0.714, "ZBL": 0.749, "Kr–C": 0.712, "Molière": 0.772}, "formulas'_errors_in_%_of_r²SCAN's_distance": {"ZBL": 4.9, "Kr–C": -0.3, "Molière": 8.1}, "of_the_methods_but_Hartree–Fock": {"spread_in_%_of_r²SCAN's_distance": 0.2, "against_ZBL": "all stop the atoms closer together"}}, {"energy_eV": 3000, "distance_Å": {"r²SCAN": 0.525, "LDA": 0.525, "PBE0": 0.525, "ωB97M-V": 0.525, "Hartree–Fock": 0.526, "MP2": 0.525, "CCSD(T)": 0.525, "ZBL": 0.548, "Kr–C": 0.523, "Molière": 0.569}, "formulas'_errors_in_%_of_r²SCAN's_distance": {"ZBL": 4.3, "Kr–C": -0.3, "Molière": 8.4}, "of_the_methods_but_Hartree–Fock": {"spread_in_%_of_r²SCAN's_distance": 0.1, "against_ZBL": "all stop the atoms closer together"}}]}, "momentum_transfer_cross_section": {"about": "The classical scattering integral of 1 − cos θ over the impact area, at that energy in the centre-of-mass frame, by our own quadrature. A calculated curve counts only where it's positive, so the pair's attraction is left out. The nuclear stopping is the energy that the moving atom loses to one at rest, integrated over the impact area, and so is that area times half its loss in a head-on collision. It's for the elements' mean masses, and leaves out electronic stopping.", "values": [{"energy_eV": 100, "area_Å²": {"r²SCAN": 4.67, "LDA": 4.61, "PBE0": 4.67, "ωB97M-V": 4.67, "MP2": 4.64, "CCSD(T)": 4.67, "ZBL": 5.9, "Kr–C": 4.99, "Molière": 5.39}, "formulas'_errors_in_%_of_r²SCAN's_area": {"ZBL": 26.2, "Kr–C": 6.8, "Molière": 15.2}, "nuclear_stopping": {"Mo on Re": {"energy_in_the_laboratory_eV": 152, "eV_Å²": {"r²SCAN": 318.0, "ZBL": 401.0}}, "Re on Mo": {"energy_in_the_laboratory_eV": 294, "eV_Å²": {"r²SCAN": 617.0, "ZBL": 779.0}}}}, {"energy_eV": 300, "area_Å²": {"r²SCAN": 3.21, "LDA": 3.19, "PBE0": 3.21, "ωB97M-V": 3.21, "MP2": 3.21, "CCSD(T)": 3.21, "ZBL": 3.73, "Kr–C": 3.28, "Molière": 3.67}, "formulas'_errors_in_%_of_r²SCAN's_area": {"ZBL": 16.1, "Kr–C": 2.2, "Molière": 14.3}, "nuclear_stopping": {"Mo on Re": {"energy_in_the_laboratory_eV": 455, "eV_Å²": {"r²SCAN": 655.0, "ZBL": 761.0}}, "Re on Mo": {"energy_in_the_laboratory_eV": 882, "eV_Å²": {"r²SCAN": 1270.0, "ZBL": 1480.0}}}}, {"energy_eV": 1000, "area_Å²": {"r²SCAN": 1.93, "LDA": 1.92, "PBE0": 1.93, "ωB97M-V": 1.93, "MP2": 1.93, "CCSD(T)": 1.93, "ZBL": 2.12, "Kr–C": 1.91, "Molière": 2.22}, "formulas'_errors_in_%_of_r²SCAN's_area": {"ZBL": 10.3, "Kr–C": -0.7, "Molière": 15.5}, "nuclear_stopping": {"Mo on Re": {"energy_in_the_laboratory_eV": 1515, "eV_Å²": {"r²SCAN": 1310.0, "ZBL": 1440.0}}, "Re on Mo": {"energy_in_the_laboratory_eV": 2941, "eV_Å²": {"r²SCAN": 2540.0, "ZBL": 2800.0}}}}, {"energy_eV": 3000, "area_Å²": {"r²SCAN": 1.08, "LDA": 1.08, "PBE0": 1.08, "ωB97M-V": 1.08, "MP2": 1.08, "CCSD(T)": 1.08, "ZBL": 1.18, "Kr–C": 1.07, "Molière": 1.27}, "formulas'_errors_in_%_of_r²SCAN's_area": {"ZBL": 9.1, "Kr–C": -0.8, "Molière": 17.7}, "nuclear_stopping": {"Mo on Re": {"energy_in_the_laboratory_eV": 4546, "eV_Å²": {"r²SCAN": 2210.0, "ZBL": 2410.0}}, "Re on Mo": {"energy_in_the_laboratory_eV": 8822, "eV_Å²": {"r²SCAN": 4280.0, "ZBL": 4670.0}}}}]}, "electronic_states": {"about": "In r²SCAN. The screening is the energy as a share of the bare nuclei's repulsion. The spin is the excess of electrons with one spin over those with the other, or 2S. Where S² is well over S(S + 1), the determinant mixes several spin states, and its spin needn't be the true ground state's. Other methods' spins are given where their lowest configuration's differs. A dipole is positive if the second atom's end is. The next configuration's energy is over the lowest's, and is given only where one that was run lies within 1 eV. It has to differ in its numbers of σ, π, δ or φ electrons, or of doubly filled orbitals.", "values": [{"distance_Å": 0.35, "screening": 0.0812, "electrons": "40 σ, 48 π, 24 δ, 5 φ", "spin": 1, "S²": 0.75, "highest_filled_level_eV": -3.63, "dipole_D": -0.41, "starts_tried": 25}, {"distance_Å": 0.4, "screening": 0.0636, "electrons": "42 σ, 48 π, 23 δ, 4 φ", "spin": 1, "S²": 1.37, "highest_filled_level_eV": -3.18, "dipole_D": -1.34, "spin_in_other_methods": {"Hartree–Fock": 3}, "next_configuration_eV": 0.22, "starts_tried": 25}, {"distance_Å": 0.45, "screening": 0.05, "electrons": "43 σ, 48 π, 22 δ, 4 φ", "spin": 3, "S²": 3.76, "highest_filled_level_eV": -2.76, "dipole_D": 0.3, "next_configuration_eV": 0.05, "starts_tried": 26}, {"distance_Å": 0.5, "screening": 0.0391, "electrons": "43 σ, 50 π, 20 δ, 4 φ", "spin": 3, "S²": 3.75, "highest_filled_level_eV": -3.2, "dipole_D": -0.25, "next_configuration_eV": 0.23, "starts_tried": 23}, {"distance_Å": 0.6, "screening": 0.025, "electrons": "43 σ, 50 π, 20 δ, 4 φ", "spin": 3, "S²": 3.75, "highest_filled_level_eV": -3.3, "dipole_D": -3.5, "next_configuration_eV": 0.91, "starts_tried": 19}, {"distance_Å": 0.7, "screening": 0.0166, "electrons": "43 σ, 50 π, 20 δ, 4 φ", "spin": 3, "S²": 3.75, "highest_filled_level_eV": -3.56, "dipole_D": -4.29, "next_configuration_eV": 0.52, "starts_tried": 17}, {"distance_Å": 0.8, "screening": 0.0112, "electrons": "43 σ, 50 π, 20 δ, 4 φ", "spin": 3, "S²": 3.75, "highest_filled_level_eV": -3.48, "dipole_D": -2.22, "spin_in_other_methods": {"LDA": 1, "PBE0": 1, "ωB97M-V": 1, "Hartree–Fock": 1, "MP2": 1, "CCSD(T)": 1}, "next_configuration_eV": 0.07, "starts_tried": 19}, {"distance_Å": 0.9, "screening": 0.00738, "electrons": "44 σ, 49 π, 20 δ, 4 φ", "spin": 1, "S²": 1.03, "highest_filled_level_eV": -3.49, "dipole_D": -1.37, "next_configuration_eV": 0.37, "starts_tried": 18}, {"distance_Å": 1.0, "screening": 0.00486, "electrons": "44 σ, 49 π, 20 δ, 4 φ", "spin": 1, "S²": 0.94, "highest_filled_level_eV": -3.39, "dipole_D": -1.57, "next_configuration_eV": 0.29, "starts_tried": 18}, {"distance_Å": 1.1, "screening": 0.00317, "electrons": "44 σ, 49 π, 20 δ, 4 φ", "spin": 1, "S²": 0.93, "highest_filled_level_eV": -3.33, "dipole_D": -1.7, "next_configuration_eV": 0.14, "starts_tried": 18}, {"distance_Å": 1.2, "screening": 0.00204, "electrons": "45 σ, 48 π, 20 δ, 4 φ", "spin": 1, "S²": 0.76, "highest_filled_level_eV": -3.42, "dipole_D": -1.09, "next_configuration_eV": 0.06, "starts_tried": 32}, {"distance_Å": 1.3, "screening": 0.00126, "electrons": "45 σ, 48 π, 20 δ, 4 φ", "spin": 1, "S²": 0.75, "highest_filled_level_eV": -3.47, "dipole_D": -1.02, "next_configuration_eV": 0.29, "starts_tried": 32}, {"distance_Å": 1.4, "screening": 0.000737, "electrons": "45 σ, 48 π, 20 δ, 4 φ", "spin": 1, "S²": 0.75, "highest_filled_level_eV": -3.53, "dipole_D": -0.83, "next_configuration_eV": 0.54, "starts_tried": 24}, {"distance_Å": 1.5, "screening": 0.000389, "electrons": "45 σ, 48 π, 20 δ, 4 φ", "spin": 1, "S²": 0.76, "highest_filled_level_eV": -3.58, "dipole_D": -0.58, "next_configuration_eV": 0.53, "starts_tried": 24}, {"distance_Å": 1.6, "screening": 0.000164, "electrons": "45 σ, 48 π, 20 δ, 4 φ", "spin": 1, "S²": 0.77, "highest_filled_level_eV": -3.55, "dipole_D": -0.73, "next_configuration_eV": 0.34, "starts_tried": 32}, {"distance_Å": 1.8, "screening": -5.38e-05, "electrons": "45 σ, 48 π, 20 δ, 4 φ", "spin": 1, "S²": 0.9, "highest_filled_level_eV": -3.6, "dipole_D": -1.01, "next_configuration_eV": 0.15, "starts_tried": 35}, {"distance_Å": 2.0, "screening": -0.000117, "electrons": "45 σ, 48 π, 20 δ, 4 φ", "spin": 1, "S²": 2.21, "highest_filled_level_eV": -3.84, "dipole_D": -0.72, "spin_in_other_methods": {"MP2": 5}, "next_configuration_eV": 0.24, "starts_tried": 36}]}, "convergence_with_the_basis": [{"distance_Å": 0.5, "r²SCAN_eV": {"double_zeta": 3571.9, "triple_zeta": 3549.5, "quadruple_zeta": 3542.5}, "triple_over_quadruple_in_%": 0.2}, {"distance_Å": 0.9, "r²SCAN_eV": {"double_zeta": 375.7, "triple_zeta": 372.1, "quadruple_zeta": 368.9}, "triple_over_quadruple_in_%": 0.9}, {"distance_Å": 1.4, "r²SCAN_eV": {"double_zeta": 24.51, "triple_zeta": 23.89, "quadruple_zeta": 23.5}, "triple_over_quadruple_in_%": 1.7}, {"distance_Å": 1.6, "r²SCAN_eV": {"double_zeta": 4.995, "triple_zeta": 4.639, "quadruple_zeta": 4.507}, "triple_over_quadruple_in_%": 2.9}], "against_VASP": {"about": "How close VASP's PAW files can come. These are other runs than those above: r²SCAN without spin and with Fermi smearing of 0.3 eV, for the pair and its atoms, so that both codes treat spin and occupations alike. The values are free energies. VASP had its PBE-made files, a cubic box of 11 Å and the stated cutoff. Its error is against PySCF with all electrons, and includes those of its frozen cores, its overlapping spheres, its cutoff and its box, and that of PySCF's basis. The box's reached 3.5% in tests with Cs, at 3 eV. VASP's error is given as a percentage only where the all-electron repulsion is over 3 eV. A null is a run that didn't converge or finish, as VASP's may not where its spheres overlap far.", "values": [{"distance_Å": 1.1, "all_electrons_eV": 123.7, "VASP_eV": {"Mo and Re at 400 eV": 28.43, "Mo_pv and Re_pv at 400 eV": 134.3, "Mo_sv_GW and Re_sv_GW at 900 eV": 131.4}, "error_in_%": {"Mo and Re at 400 eV": -77.0, "Mo_pv and Re_pv at 400 eV": 8.6, "Mo_sv_GW and Re_sv_GW at 900 eV": 6.2}}, {"distance_Å": 1.2, "all_electrons_eV": 69.87, "VASP_eV": {"Mo and Re at 400 eV": 12.54, "Mo_pv and Re_pv at 400 eV": 78.91, "Mo_sv_GW and Re_sv_GW at 900 eV": 74.94}, "error_in_%": {"Mo and Re at 400 eV": -82.1, "Mo_pv and Re_pv at 400 eV": 12.9, "Mo_sv_GW and Re_sv_GW at 900 eV": 7.2}}, {"distance_Å": 1.3, "all_electrons_eV": 36.97, "VASP_eV": {"Mo and Re at 400 eV": 2.713, "Mo_pv and Re_pv at 400 eV": 43.04, "Mo_sv_GW and Re_sv_GW at 900 eV": 39.62}, "error_in_%": {"Mo and Re at 400 eV": -92.7, "Mo_pv and Re_pv at 400 eV": 16.4, "Mo_sv_GW and Re_sv_GW at 900 eV": 7.2}}, {"distance_Å": 1.4, "all_electrons_eV": 16.82, "VASP_eV": {"Mo and Re at 400 eV": -3.339, "Mo_pv and Re_pv at 400 eV": 20.3, "Mo_sv_GW and Re_sv_GW at 900 eV": 18.02}, "error_in_%": {"Mo and Re at 400 eV": -119.8, "Mo_pv and Re_pv at 400 eV": 20.6, "Mo_sv_GW and Re_sv_GW at 900 eV": 7.1}}, {"distance_Å": 1.5, "all_electrons_eV": 4.651, "VASP_eV": {"Mo and Re at 400 eV": -7.15, "Mo_pv and Re_pv at 400 eV": 6.466, "Mo_sv_GW and Re_sv_GW at 900 eV": 5.151}, "error_in_%": {"Mo and Re at 400 eV": -253.7, "Mo_pv and Re_pv at 400 eV": 39.0, "Mo_sv_GW and Re_sv_GW at 900 eV": 10.8}}, {"distance_Å": 1.6, "all_electrons_eV": -2.495, "VASP_eV": {"Mo and Re at 400 eV": -9.254, "Mo_pv and Re_pv at 400 eV": -1.51, "Mo_sv_GW and Re_sv_GW at 900 eV": -2.272}}, {"distance_Å": 1.8, "all_electrons_eV": -8.507, "VASP_eV": {"Mo and Re at 400 eV": -10.58, "Mo_pv and Re_pv at 400 eV": -8.105, "Mo_sv_GW and Re_sv_GW at 900 eV": -8.445}}, {"distance_Å": 2.0, "all_electrons_eV": -9.377, "VASP_eV": {"Mo and Re at 400 eV": -9.977, "Mo_pv and Re_pv at 400 eV": -9.198, "Mo_sv_GW and Re_sv_GW at 900 eV": -9.355}}, {"distance_Å": 2.2, "all_electrons_eV": -8.392, "VASP_eV": {"Mo and Re at 400 eV": -8.537, "Mo_pv and Re_pv at 400 eV": -8.326, "Mo_sv_GW and Re_sv_GW at 900 eV": -8.38}}, {"distance_Å": 2.4, "all_electrons_eV": -6.909, "VASP_eV": {"Mo and Re at 400 eV": -6.918, "Mo_pv and Re_pv at 400 eV": -6.882, "Mo_sv_GW and Re_sv_GW at 900 eV": -6.896}}]}, "notes_on_the_results": {"doubts": ["At 1.4, 1.5, 1.6, 1.8 Å MP2 is over 1.5 eV and over 10% from CCSD(T), so its second order isn't enough there."]}, "run_times": ["a free atom's levels in PySCF, in r²SCAN and then Hartree–Fock, to choose its frozen core, 2 runs (1 atoms): 10 to 19 s each on 16 vCPUs (AMD EPYC).", "all-electron runs of a free atom in PySCF: a search of its configurations in r²SCAN, and then LDA, PBE0, ωB97M-V, Hartree–Fock, MP2 and CCSD(T), 2 runs (1 atoms): 132 to 209 s each on 16 vCPUs (AMD EPYC).", "all-electron runs of the pair at each distance in PySCF: a search of its configurations in r²SCAN, and then LDA, PBE0, ωB97M-V, Hartree–Fock, MP2 and CCSD(T) (2 atoms): 20,461 s on 32 vCPUs (AMD EPYC).", "a search of the pair's configurations, in all-electron Hartree–Fock in PySCF (2 atoms): 4,236 s on 32 vCPUs (Intel Xeon).", "all-electron runs of a free atom in PySCF, from each high-spin filling of its s and d orbitals: r²SCAN, LDA, PBE0, ωB97M-V, Hartree–Fock, MP2 and CCSD(T), 2 runs (1 atoms): 227 to 314 s each on 16 vCPUs (AMD EPYC, Intel Xeon).", "all-electron r²SCAN single points without spin in PySCF, of the pair and its atoms (2 atoms): 435 s on 16 vCPUs (AMD EPYC)."]}